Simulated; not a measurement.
{"material": "Re(0001) on Nb₂O₅(111) (B-type pentoxide structure)", "family": "metal films on oxides and halides", "design": {"metal": "Re(0001)", "substrate": "Nb2O5(111)"}, "interface": "Re(0001) on Nb₂O₅(111) (B-type pentoxide structure)", "metal_structure": "hcp", "model": "A clean film on a clean face, at 0 K. It is strained to a common cell with at least six of its atoms to a layer, and never to a smaller one or a multiple of that, even where the two lattices match, so it usually meets the face at many different sites. The work of adhesion is the work to part them, or twice the metal's surface energy if that is less. The contact angle follows from it by the Young–Dupré equation.", "method": "r²SCAN+rVV10 with PAW at 450 eV, in the DFT code. The learned potential PET-MAD searched for the face's reconstruction and the film's placing, and DFT relaxed the lowest that it found, with the ceramic's lower half held and the film's outer layers rigid. There is no dipole correction. Each material's crystal and surface energy, and an insulator's band edges, were calculated once beforehand, and aren't among this design's timed runs.", "check_against_measurements": {"summary": "The work of adhesion was compared with published wetting, mostly read at second hand (Harding 1970, Ogino 1973, Li 1992, Gladkikh 2015, and others). Nearly all is of liquid drops, whose works were divided by 0.78, the median ratio of the liquids' measured tensions to the calculated surface energies. On 46 pairs, changes were 0.73 J/m² off, against 0.84 for predicting none, but changes of substrate alone were no better than predicting none, and Fe, Co and Ni on silica came out about 1 J/m² too low. So the least change is supported only for a change of metal. A single contact angle, fitted to all pairs, does better, at 0.60. Pairs that reacted in the laboratory were left out, though some are allowed here, such as Ti on MgO. The angle was not scored, and the height and the barrier are unchecked. Three pairs that were found later, on Y₂O₃ and BaTiO₃, were missed by 0.4 to 0.6 J/m², and leave those figures nearly as they are. Only 16 of the listed crystals were compared, so the rest are unchecked, as are films of Sb, Bi and compounds.", "properties": {"work of adhesion": {"bar": "missed, with an error in a change of 0.73 J/m² where at most 0.45 was allowed, and 73% of signs right where 80% were needed", "least_change_taken_as_resolved": "0.8 J/m²"}}, "failed": {"a work of adhesion's change between two substrates": "an error in a change of 0.68 J/m², against a bar of 0.45 and 0.60 for predicting no change"}}, "warnings": ["A barrier below about 1 eV may be no barrier at all, since r²SCAN's Fermi level stops near its own conduction edge, which lies up to 0.8 eV below HSE06's.", "There is no Hubbard U, and no spin unless the metal is a magnet, so electrons that pass to the oxide's cations are poorly described."], "work_of_adhesion_J_per_m2": 1.5, "work_to_part_J_per_m2": 1.5, "work_to_part_before_sides_relax_J_per_m2": 2.37, "work_to_part_by_PET_MAD_J_per_m2": 1.34, "given_back_as_sides_relax_J_per_m2": {"film": 0.2, "ceramic": 0.68}, "contact_angle_degrees": 122, "metal_surface_energy_J_per_m2": 3.21, "ceramic_surface_energy_mean_of_both_faces_J_per_m2": 0.99, "first_layer_above_highest_ceramic_atom_angstrom": 1.76, "first_layer_to_nearest_ceramic_atom": {"Re–O": {"least_angstrom": 1.96, "mean_angstrom": 2.44, "film_atoms": 15, "film_atoms_near_the_least": 9, "near_means_within_angstrom": 0.35}, "Re–Nb": {"least_angstrom": 2.63, "mean_angstrom": 3.3, "film_atoms": 15, "film_atoms_near_the_least": 4, "near_means_within_angstrom": 0.35}}, "in_the_top_angstrom_of_a_cell_of_the_bare_face": "5 O and 2 Nb", "area_angstrom2": 100.8, "film_principal_strains": [0.0453, -0.0204], "angle_as_laid_between_film_shortest_in_plane_bond_and_face_shortest_repeat_degrees": 0.0, "k_mesh": [3, 3, 1], "electron_barrier_with_HSE06_edges_eV": 0.6, "ceramic_HSE06_gap_on_its_mesh_eV": 4.18, "barrier_range_over_the_middle_atoms_eV": 0.76, "barrier_definition": "The bulk's HSE06 conduction edge, lined up on the electrostatic potential at the slab's middle atoms, less the slab's r²SCAN+rVV10 Fermi level. The range is the span of those atoms' line-ups. That span is between single sites of a thin, relaxed slab, and isn't the mean's error. In 173 test designs the innermost atoms alone moved the mean by at most about 0.25 eV.", "bulk_HSE06_and_r2SCAN_edges_seconds_on_16_CPUs": 34, "crystals": ["Nb₂O₅ is indexed in C2/c, with a = 12.775 Å, b = 4.868 Å, c = 5.549 Å, β = 105.1°, as DFT relaxed it. It started from the Crystallography Open Database's entry 1528678, which PET-MAD relaxed first."], "structure_relaxed_by_PET_MAD": {"cell_angstrom": [[6.449, 7.371, 0.0], [-7.221, 7.371, 0.0], [0.0, 0.0, 28.733]], "elements": ["O", "O", "O", "O", "O", "O", "O", "O", "Nb", "Nb", "Nb", "Nb", "O", "O", "O", "O", "Nb", "Nb", "Nb", "Nb", "O", "O", "O", "O", "O", "O", "O", "O", "O", "O", "O", "O", "O", "O", "O", "O", "Nb", "Nb", "Nb", "Nb", "O", "O", "O", "O", "Nb", "Nb", "Nb", "Nb", "O", "O", "O", "O", "O", "O", "O", "O", "O", "O", "O", "O", "O", "O", "O", "O", "Nb", "Nb", "Nb", "Nb", "O", "O", "O", "O", "Nb", "Nb", "Nb", "Nb", "O", "O", "O", "O", "O", "O", "O", "O", "Re", "Re", "Re", "Re", "Re", "Re", "Re", "Re", "Re", "Re", "Re", "Re", "Re", "Re", "Re", "Re", "Re", "Re", "Re", "Re", "Re", "Re", "Re", "Re", "Re", "Re", "Re", "Re", "Re", "Re", "Re", "Re", "Re", "Re", "Re", "Re", "Re", "Re", "Re", "Re", "Re", "Re", "Re", "Re", "Re", "Re", "Re", "Re", "Re", "Re", "Re", "Re", "Re", "Re", "Re", "Re", "Re", "Re", "Re", "Re"], "positions_angstrom": [[-4.644, 8.405, 5.5], [2.191, 8.405, 5.5], [-0.003, 7.089, 5.932], [-6.838, 7.089, 5.932], [0.567, 2.934, 6.226], [0.181, 10.305, 6.226], [-2.774, 10.184, 6.386], [-2.388, 2.813, 6.386], [-4.763, 10.003, 6.434], [2.073, 10.003, 6.434], [2.106, 6.618, 6.453], [-4.729, 6.618, 6.453], [2.406, 4.895, 5.97], [-4.43, 4.895, 5.97], [-1.462, 12.39, 7.196], [-1.076, 5.018, 7.196], [-1.288, 10.582, 7.415], [-0.902, 3.211, 7.415], [5.808, 6.946, 7.417], [-1.027, 6.946, 7.417], [3.912, 7.046, 7.075], [-2.923, 7.046, 7.075], [1.11, 6.429, 7.998], [-5.725, 6.429, 7.998], [-4.891, 9.398, 8.12], [1.944, 9.398, 8.12], [-0.643, 8.69, 8.31], [-0.257, 1.318, 8.31], [0.539, 3.811, 9.027], [0.153, 11.182, 9.027], [-2.437, 10.53, 9.089], [-2.051, 3.158, 9.089], [-1.478, 13.545, 9.51], [-1.092, 6.174, 9.51], [2.858, 5.498, 9.834], [-3.977, 5.498, 9.834], [0.945, 5.501, 9.843], [0.559, 12.872, 9.843], [1.108, 1.869, 9.9], [0.722, 9.241, 9.9], [-5.772, 7.511, 10.266], [1.063, 7.511, 10.266], [-2.896, 8.11, 10.394], [3.94, 8.11, 10.394], [4.27, 6.379, 10.738], [-2.552, 6.346, 10.775], [-2.787, 10.071, 10.772], [-2.395, 2.775, 10.792], [-4.691, 10.116, 10.856], [2.135, 10.112, 10.863], [-0.751, 9.488, 11.175], [-0.381, 2.156, 11.099], [0.634, 5.078, 11.631], [0.286, 12.418, 11.648], [-2.328, 11.75, 11.722], [-1.92, 4.436, 11.709], [5.626, 6.885, 12.258], [-1.182, 6.892, 12.346], [3.069, 6.208, 12.42], [-3.701, 6.235, 12.521], [-2.789, 9.14, 12.87], [4.065, 9.394, 12.855], [-5.756, 8.57, 13.043], [1.052, 8.504, 13.05], [-0.883, 8.596, 13.103], [-0.482, 1.237, 13.033], [-0.961, 12.31, 13.137], [-0.459, 4.957, 13.263], [-0.761, 10.608, 13.753], [-0.149, 3.23, 13.702], [-4.177, 11.071, 14.338], [2.033, 11.051, 14.289], [-4.341, 9.214, 14.021], [2.486, 9.214, 13.943], [3.011, 5.704, 14.174], [-4.107, 5.598, 14.194], [1.003, 5.654, 14.423], [0.385, 13.164, 14.386], [-2.274, 12.884, 14.524], [-1.925, 5.312, 14.554], [-0.944, 8.151, 14.948], [5.838, 8.139, 14.746], [-3.726, 7.562, 14.943], [3.263, 7.635, 14.646], [0.893, 25.328, 16.452], [2.328, 22.758, 16.633], [3.919, 20.345, 16.631], [-1.856, 25.331, 16.686], [-0.473, 22.899, 16.672], [0.905, 20.393, 16.658], [2.531, 18.06, 16.5], [-3.145, 22.807, 16.511], [-1.753, 20.311, 16.568], [-0.156, 17.869, 16.695], [-5.784, 22.893, 16.602], [-4.39, 20.395, 16.869], [-2.881, 17.893, 16.758], [5.091, 22.864, 16.69], [-0.588, 27.788, 16.564], [-0.521, 26.168, 18.7], [0.963, 23.726, 18.716], [2.45, 21.223, 18.737], [-3.283, 26.156, 18.735], [-1.772, 23.722, 18.773], [-0.292, 21.27, 18.78], [1.231, 18.773, 18.738], [-4.502, 23.735, 18.683], [-2.974, 21.294, 18.778], [-1.514, 18.812, 18.774], [-0.026, 16.331, 18.799], [-5.784, 21.284, 18.823], [2.188, 26.116, 18.811], [3.696, 23.66, 18.769], [5.2, 21.221, 18.747], [0.855, 25.335, 21.008], [2.35, 22.878, 21.008], [3.846, 20.421, 21.008], [-1.88, 25.335, 21.008], [-0.384, 22.878, 21.008], [1.112, 20.421, 21.008], [2.608, 17.964, 21.008], [-3.118, 22.878, 21.008], [-1.622, 20.421, 21.008], [-0.126, 17.964, 21.008], [-5.852, 22.878, 21.008], [-4.356, 20.421, 21.008], [-2.861, 17.964, 21.008], [5.084, 22.878, 21.008], [-0.641, 27.792, 21.008], [-0.555, 26.154, 23.233], [0.94, 23.697, 23.233], [2.436, 21.24, 23.233], [-3.29, 26.154, 23.233], [-1.794, 23.697, 23.233], [-0.298, 21.24, 23.233], [1.198, 18.783, 23.233], [-4.528, 23.697, 23.233], [-3.032, 21.24, 23.233], [-1.536, 18.783, 23.233], [-0.041, 16.326, 23.233], [-5.766, 21.24, 23.233], [2.179, 26.154, 23.233], [3.674, 23.697, 23.233], [5.17, 21.24, 23.233]]}, "structure_relaxed_by_DFT": {"cell_angstrom": [[6.449, 7.371, 0.0], [-7.221, 7.371, 0.0], [0.0, 0.0, 28.733]], "elements": ["O", "O", "O", "O", "O", "O", "O", "O", "Nb", "Nb", "Nb", "Nb", "O", "O", "O", "O", "Nb", "Nb", "Nb", "Nb", "O", "O", "O", "O", "O", "O", "O", "O", "O", "O", "O", "O", "O", "O", "O", "O", "Nb", "Nb", "Nb", "Nb", "O", "O", "O", "O", "Nb", "Nb", "Nb", "Nb", "O", "O", "O", "O", "O", "O", "O", "O", "O", "O", "O", "O", "O", "O", "O", "O", "Nb", "Nb", "Nb", "Nb", "O", "O", "O", "O", "Nb", "Nb", "Nb", "Nb", "O", "O", "O", "O", "O", "O", "O", "O", "Re", "Re", "Re", "Re", "Re", "Re", "Re", "Re", "Re", "Re", "Re", "Re", "Re", "Re", "Re", "Re", "Re", "Re", "Re", "Re", "Re", "Re", "Re", "Re", "Re", "Re", "Re", "Re", "Re", "Re", "Re", "Re", "Re", "Re", "Re", "Re", "Re", "Re", "Re", "Re", "Re", "Re", "Re", "Re", "Re", "Re", "Re", "Re", "Re", "Re", "Re", "Re", "Re", "Re", "Re", "Re", "Re", "Re", "Re", "Re"], "positions_angstrom": [[-4.644, 8.405, 5.5], [2.191, 8.405, 5.5], [-0.003, 7.089, 5.932], [-6.838, 7.089, 5.932], [0.567, 2.934, 6.226], [0.181, 10.305, 6.226], [-2.774, 10.184, 6.386], [-2.388, 2.813, 6.386], [-4.763, 10.003, 6.434], [2.073, 10.003, 6.434], [2.106, 6.618, 6.453], [-4.729, 6.618, 6.453], [2.406, 4.895, 5.97], [-4.43, 4.895, 5.97], [-1.462, 12.39, 7.196], [-1.076, 5.018, 7.196], [-1.288, 10.582, 7.415], [-0.902, 3.211, 7.415], [5.808, 6.946, 7.417], [-1.027, 6.946, 7.417], [3.912, 7.046, 7.075], [-2.923, 7.046, 7.075], [1.11, 6.429, 7.998], [-5.725, 6.429, 7.998], [-4.891, 9.398, 8.12], [1.944, 9.398, 8.12], [-0.643, 8.69, 8.31], [-0.257, 1.318, 8.31], [0.539, 3.811, 9.027], [0.153, 11.182, 9.027], [-2.437, 10.53, 9.089], [-2.051, 3.158, 9.089], [-1.478, 13.545, 9.51], [-1.092, 6.174, 9.51], [2.858, 5.498, 9.834], [-3.977, 5.498, 9.834], [0.945, 5.501, 9.843], [0.559, 12.872, 9.843], [1.108, 1.869, 9.9], [0.722, 9.241, 9.9], [-5.772, 7.511, 10.266], [1.063, 7.511, 10.266], [-2.896, 8.11, 10.394], [3.94, 8.11, 10.394], [4.254, 6.377, 10.79], [-2.584, 6.36, 10.848], [-2.779, 10.086, 10.786], [-2.392, 2.776, 10.791], [-4.694, 10.11, 10.86], [2.137, 10.123, 10.854], [-0.742, 9.498, 11.127], [-0.371, 2.145, 11.071], [0.647, 5.06, 11.598], [0.295, 12.412, 11.627], [-2.325, 11.74, 11.698], [-1.913, 4.417, 11.65], [5.675, 6.875, 12.242], [-1.125, 6.89, 12.31], [3.117, 6.233, 12.42], [-3.667, 6.258, 12.515], [-2.739, 9.154, 12.788], [4.101, 9.406, 12.831], [-5.71, 8.546, 13.042], [1.108, 8.551, 12.951], [-0.805, 8.589, 13.107], [-0.417, 1.227, 13.03], [-0.926, 12.326, 13.182], [-0.46, 4.962, 13.272], [-0.76, 10.586, 13.736], [-0.106, 3.219, 13.63], [-4.207, 11.054, 14.272], [1.908, 10.995, 14.301], [-4.244, 9.193, 13.952], [2.54, 9.235, 13.883], [2.99, 5.673, 14.211], [-4.076, 5.528, 14.248], [1.003, 5.704, 14.34], [0.378, 13.169, 14.369], [-2.289, 12.888, 14.482], [-2.012, 5.179, 14.358], [-1.008, 8.067, 14.871], [5.835, 8.124, 14.722], [-3.752, 7.569, 14.891], [3.181, 7.646, 14.625], [0.843, 25.353, 16.5], [2.331, 22.785, 16.629], [3.889, 20.344, 16.641], [-1.91, 25.312, 16.73], [-0.505, 22.874, 16.72], [0.937, 20.422, 16.65], [2.504, 18.043, 16.459], [-3.137, 22.798, 16.438], [-1.71, 20.306, 16.725], [-0.177, 17.887, 16.716], [-5.792, 22.887, 16.712], [-4.342, 20.416, 16.827], [-2.889, 17.91, 16.748], [5.079, 22.842, 16.684], [-0.611, 27.782, 16.608], [-0.558, 26.153, 18.722], [0.944, 23.706, 18.706], [2.434, 21.23, 18.726], [-3.31, 26.148, 18.729], [-1.811, 23.693, 18.75], [-0.283, 21.234, 18.78], [1.215, 18.764, 18.709], [-4.519, 23.73, 18.698], [-2.998, 21.277, 18.801], [-1.525, 18.781, 18.804], [-0.043, 16.313, 18.783], [-5.787, 21.231, 18.779], [2.148, 26.126, 18.746], [3.677, 23.673, 18.768], [5.175, 21.217, 18.748], [0.811, 25.287, 21.015], [2.307, 22.83, 21.015], [3.802, 20.372, 21.015], [-1.923, 25.287, 21.015], [-0.428, 22.83, 21.015], [1.068, 20.372, 21.015], [2.564, 17.915, 21.015], [-3.162, 22.83, 21.015], [-1.666, 20.372, 21.015], [-0.17, 17.915, 21.015], [-5.896, 22.83, 21.015], [-4.4, 20.372, 21.015], [-2.904, 17.915, 21.015], [5.041, 22.83, 21.015], [-0.685, 27.744, 21.015], [-0.599, 26.106, 23.24], [0.897, 23.649, 23.24], [2.392, 21.191, 23.24], [-3.333, 26.106, 23.24], [-1.838, 23.649, 23.24], [-0.342, 21.191, 23.24], [1.154, 18.734, 23.24], [-4.572, 23.649, 23.24], [-3.076, 21.191, 23.24], [-1.58, 18.734, 23.24], [-0.084, 16.277, 23.24], [-5.81, 21.191, 23.24], [2.135, 26.106, 23.24], [3.631, 23.649, 23.24], [5.126, 21.191, 23.24]]}, "run_times": ["search of a film's placings with PET-MAD (144 atoms): 253 s on 16 vCPUs (AMD EPYC).", "r²SCAN+rVV10 relaxation of a slab, 5 runs (60 to 144 atoms): 62 to 751 s each on 16 vCPUs (AMD EPYC, Intel Xeon).", "r²SCAN+rVV10 levels of a slab (144 atoms): 136 s on 16 vCPUs (Intel Xeon)."]}